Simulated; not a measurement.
{"formula": "NiPd6Ga2", "space_group": "Fmmm", "property": "magnetic ground state among collinear orders", "method": {"name": "r²SCAN", "program": "dft", "known_error": "On metals of V to Ni other than oxides and halides in our tests, it told rightly whether a magnet has a net moment or is an antiferromagnet in 82 of 96, made strong magnets' net moments 14% too large on average, and gave moments to 13 of 22 that have no magnetic order. Its competing phases and elements may have used any of our builds. Put on one zero, their energies agreed within 0.13 meV per atom in nine of ten, but about one magnetic run in fifty ended in another state."}, "notes": ["The moments are spins alone, and a site's is that within a sphere whose radius is about 0.4 of its atom's shortest bond.", "A label such as Pd1 counts that element's sites, in the structure's order.", "Plain r²SCAN's moments in the antiferromagnetic metals that we tested were about right where the measured ones are large, but 1 to 2 μB too high where those are about 2 μB or less. Plain r²SCAN also gives moments, small or large, to many metals that have no magnetic order."], "caution": "Some of these results are doubtful; see the notes after them.", "structure": {"cell": {"a": 4.061, "b": 10.248, "c": 12.29}, "sites": [["Ni", "4a", 0, 0, 0], ["Pd", "8h", 0, 0.3415, 0], ["Pd", "16m", 0, 0.1512, 0.1691], ["Ga", "8i", 0, 0, 0.3432]], "relaxed_in": "r²SCAN", "starting_structure": "a calculated one from the Alexandria database"}, "values": {"magnetic_order": "antiferromagnetic", "kind_of_order_is_decided_in_this_method": true, "net_moment_μB_per_formula_unit": 0.0, "site_moments_μB": {"Ni": [0.89, -0.89], "Pd1": [0.06, -0.06]}, "list_of_orders": [{"order": "the ground state's order (spins opposed in none of the Ni–Ni pairs at 4.09 Å, all at 5.48 Å and none at 6.47 Å)", "energy_meV_per_magnetic_atom": -29}, {"order": "spins opposed in none of the Ni–Ni pairs at 4.09 Å, all at 5.48 Å and all at 6.47 Å", "energy_meV_per_magnetic_atom": -17.4}, {"order": "spins opposed in none of the Ni–Ni pairs at 4.09 Å, none at 5.48 Å and all at 6.47 Å", "energy_meV_per_magnetic_atom": -10.6}, {"order": "spins opposed in all of the Ni–Ni pairs at 4.09 Å, half at 5.48 Å and half at 6.47 Å", "energy_meV_per_magnetic_atom": -7.9}, {"order": "parallel spins", "energy_meV_per_magnetic_atom": 0}]}, "ground_state": {"method": "r²SCAN", "program": "dft", "energy_above_hull_meV_per_atom": 26}, "notes_on_the_results": {"notes": ["By their coarse meshes of k-points, the list's energies can be several meV off.", "Spins are parallel out to 4.06 Å, and opposed in all of the Ni–Ni pairs at 5.51 Å and in none at 6.47 Å. The spins form alternating (010) layers, 5.1 Å apart.", "This is the lowest state found from six collinear starts. The list's distances and energies, per Ni, are from rougher runs with fewer k-points, on the structure relaxed from parallel spins. With the two compared states relaxed and with the full k-points, this state lies 23 meV per Ni below parallel spins. The list leaves out the state without moments, which lies at +53."]}}